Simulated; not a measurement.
{"formula": "K2Ba3Cu2Sb2S10", "space_group": "C2/m", "property": "Seebeck coefficient against doping and temperature", "of": {"carriers": "electrons"}, "method": {"name": "Boltzmann equation at a constant relaxation time, on r²SCAN's bands with spin–orbit coupling and without rVV10", "program": "The DFT code and BoltzTraP2 26.3.1", "known_error": "In our only tests with gaps over 1 eV in r²SCAN, on three oxides and TiCoSb, whose gaps reach 2.2 eV, it fell short of all 14 measured coefficients, typically by a third. Our checks add no k-points between the lines that a note describes, so a value can occasionally be off by several times what they show, above all where many bands cross near an edge, as in a supercell."}, "notes": ["Each mass is that of one parabolic band with as many electrons and the same conductivity or Seebeck coefficient.", "The values without an axis are for grains of all orientations side by side. In so low a symmetry the axes are the conductivity's principal ones, which are found anew at each doping and temperature.", "While one sign of carrier conducts, the coefficient depends on how the relaxation time changes with energy, and not on its length. The second set of values has scattering in proportion to the density of states, which in doped crystals missed measurements by more, nearly always falling short, and sometimes had the wrong sign.", "The highest power factor is sought among the dopings of 10¹⁷ to 10²¹ per cm³ that give the coefficient the carriers' own sign, and leave the Fermi level within 0.5 eV of the gap.", "Doping only moves the Fermi level in the static crystal's bands, which is crude at 10²¹ per cm³. Phonon drag and polarons are left out, and whether the crystal can be so doped or so heated isn't calculated.", "The remaining notes are on the crystal's structure and ground state.", "r²SCAN+rVV10 puts Cu's and Ag's filled d levels too high, so such a compound's gap is typically 0.6 to 1.1 eV too narrow, and can close."], "values": {"net_doping_per_cm3": [1e+18, 1e+19, 1e+20, 1e+21], "seebeck_coefficient_microvolt_per_K": {"300 K": [-580, -382, -195, -59], "600 K": [-672, -474, -279, -101], "900 K": [-713, -519, -321, -131]}, "seebeck_coefficient_with_scattering_by_density_of_states_microvolt_per_K": {"300 K": [-523, -326, -135, 0], "600 K": [-611, -413, -218, -58], "900 K": [-670, -474, -278, -109]}, "seebeck_coefficient_by_axis_microvolt_per_K": {"best conducting": {"300 K": [-587, -390, -203, -69], "600 K": [-681, -483, -287, -104], "900 K": [-714, -520, -322, -126]}, "second": {"300 K": [-560, -363, -173, -34], "600 K": [-645, -447, -251, -79], "900 K": [-696, -499, -302, -119]}, "third": {"300 K": [-603, -405, -213, -53], "600 K": [-692, -494, -298, -121], "900 K": [-738, -545, -348, -166]}}, "conductivity_over_relaxation_time_1e18_per_ohm_m_s": {"300 K": [0.029, 0.29, 2.7, 17], "600 K": [0.019, 0.19, 1.8, 13], "900 K": [0.014, 0.14, 1.4, 11]}, "conductivity_over_relaxation_time_by_axis_1e18_per_ohm_m_s": {"best conducting": {"300 K": [0.047, 0.46, 4.4, 32], "600 K": [0.034, 0.34, 3.3, 25], "900 K": [0.025, 0.25, 2.4, 20]}, "second": {"300 K": [0.029, 0.29, 2.6, 12], "600 K": [0.016, 0.16, 1.5, 8.7], "900 K": [0.011, 0.1, 1.0, 7.0]}, "third": {"300 K": [0.01, 0.1, 1.0, 6.8], "600 K": [0.008, 0.08, 0.78, 5.9], "900 K": [0.0065, 0.065, 0.63, 5.4]}}, "undoped_seebeck_coefficient_microvolt_per_K": {"900 K": -379}, "undoped_seebeck_coefficient_with_scattering_by_density_of_states_microvolt_per_K": {"900 K": -527}, "undoped_seebeck_coefficient_by_axis_microvolt_per_K": {"best conducting": {"900 K": -316}, "second": {"900 K": -622}, "third": {"900 K": -311}}, "undoped_conductivity_over_relaxation_time_1e18_per_ohm_m_s": {"900 K": 0.0013}, "undoped_conductivity_over_relaxation_time_by_axis_1e18_per_ohm_m_s": {"best conducting": {"900 K": 0.0025}, "second": {"900 K": 0.00083}, "third": {"900 K": 0.00068}}, "undoped_carriers_of_each_sign_per_cm3": {"900 K": 6.8e+16}, "fermi_level_above_the_conduction_band_bottom_eV": {"300 K": [-0.11, -0.05, 0.02, 0.13], "600 K": [-0.29, -0.17, -0.05, 0.1], "900 K": [-0.5, -0.32, -0.14, 0.07]}, "conductivity_mass_in_electron_masses": {"300 K": [0.98, 0.99, 1.0, 1.7], "600 K": [1.5, 1.5, 1.5, 2.2], "900 K": [2.0, 2.0, 2.1, 2.6]}, "seebeck_mass_in_electron_masses": {"300 K": [2.0, 2.0, 2.0, 2.0], "600 K": [2.0, 2.0, 2.0, 1.8], "900 K": [1.9, 1.9, 1.9, 1.7]}, "highest_power_factor_over_relaxation_time_1e10_W_per_m_K2_s": {"300 K": 11, "600 K": 18, "900 K": 21}, "doping_at_that_power_factor_per_cm3": {"300 K": 2e+20, "600 K": 3e+20, "900 K": 5e+20}, "seebeck_coefficient_at_that_power_factor_microvolt_per_K": {"300 K": -152, "600 K": -180, "900 K": -190}, "gap_of_these_bands_eV": 1.46}, "structure": {"cell": {"a": 15.725, "b": 7.275, "c": 9.195, "beta": 115.26}, "sites": [["K", "4i", 0.2901, 0, 0.0646], ["Ba", "2a", 0, 0, 0], ["Ba", "4i", 0.1668, 0, 0.5083], ["Cu", "4h", 0, 0.2943, 0.5], ["Sb", "4i", 0.4319, 0, 0.7851], ["S", "4i", 0.381, 0, 0.4943], ["S", "8j", 0.066, 0.148, 0.7383], ["S", "8j", 0.172, 0.2542, 0.214]], "relaxed_in": "r²SCAN+rVV10", "starting_structure": "a calculated one from the Open Quantum Materials Database"}, "ground_state": {"method": "r²SCAN+rVV10", "program": "dft", "energy_above_hull_meV_per_atom": 4, "magnetic_order": "none"}, "notes_on_the_results": {"notes": ["The bands have a gap of 1.46 eV, against a gap of 1.47 eV without spin–orbit coupling.", "Within 0.3 eV of their bottom, the conduction bands have minima at a point near k = (1, 0.37, 0) (2 valleys) and at a point near k = (1, 0.27, −0.06) (2 valleys, 0.18 eV higher). Here k is in the reciprocal axes of the conventional cell. Valleys with a barrier of under 15 meV between them count as one. Where two bands cross, the interpolation can make the crossing look like a valley.", "The sums count the calculated bands' states within 1.2 eV of the band edges, with BoltzTraP2's limit on the Fermi function's argument (fd._FD_XMAX) set to 60. For the second set, our script finds the mean squared velocity at each energy in bins of 0.005 meV, on up to eight randomly shifted k-meshes.", "BoltzTraP2 interpolated the bands from 1,918 k-points that symmetry leaves distinct, and misses further points near the edges by about 1 meV. The crystal's lattice planes lie up to 8.3 Å apart, so each k-point near a band edge was put on a line of 16 across the zone, at right angles to those planes. As a check, the sums were repeated with lines of half as many, and with a Fourier series that is smoother from one line to the next, each time with other random shifts. That changes the given tables of Seebeck coefficients and conductivities by 1% or less, with a coefficient's size taken as at least 86 μV/K and at most 500.", "The undoped values hang on the gap, and the coefficient above all on the assumption that electrons and holes have the same relaxation time. At 900 K they hold only for a perfect crystal, since a real one's defects can outnumber so few carriers. At 300 and 600 K so few carriers cross the gap that they aren't given."]}, "run_times": {"this_property": ["r²SCAN single point (19 atoms, 30 k-points): 14 s on 4 vCPUs (AMD EPYC).", "r²SCAN single point (19 atoms, 100 k-points): 11 s on 16 vCPUs (AMD EPYC).", "r²SCAN single point with band energies, 3 runs (19 atoms, 30 k-points): from 10 s (bands at 17 k-points) to 16 s (bands at 67 k-points) on 16 vCPUs (AMD EPYC), summing to 40 s.", "r²SCAN+SOC single point with band energies, 3 runs (19 atoms, 30 k-points): from 30 s (bands at 22 k-points) to 2.4 min (bands at 188 k-points) on 16 vCPUs, summing to 3.7 min.", "r²SCAN+SOC single point with band energies, 8 runs (19 atoms, 30 k-points): from 2.0 min to 12 min (both of those: bands at 215 k-points) on 16 vCPUs (Intel Xeon), summing to 33 min.", "BoltzTraP2, band interpolation and Boltzmann transport, 3 runs (19 atoms, 12 bands): from 14 s (966 irreducible k-points) to 34 s (1,918 irreducible k-points) on 4 vCPUs (AMD EPYC), summing to 81 s.", "BoltzTraP2, band interpolation and search for valleys (19 atoms, 12 bands, 205 irreducible k-points): 2 s on 4 vCPUs (Intel Xeon).", "Together these used 10 vCPU-hours."]}}